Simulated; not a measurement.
{"formula": "NaAg2AlF8", "space_group": "C2/m", "property": "band gap", "method": {"name": "HSE06, without phonons or spin–orbit coupling", "program": "dft", "known_error": "We have no test on such magnets, and in our tests on 44 magnetic insulators of 3d metals HSE06 missed the measured gap by 0.7 eV on average."}, "notes": ["Whether the gap is direct is judged in the zone of the magnetic cell, which is twice as large as the crystal's primitive cell and folds its bands.", "The remaining notes are on the crystal's structure and ground state.", "r²SCAN can choose the wrong magnetic order, or give one to a crystal that really has none."], "values": {"band_gap_eV": 2.94, "gap_type": "indirect, but nearly direct", "least_direct_gap_eV": 2.97, "sizes_of_the_largest_moments_within_atomic_spheres_μB": {"Ag": 0.61, "F": 0.14}}, "structure": {"cell": {"a": 7.07, "b": 6.788, "c": 6.688, "beta": 95.34}, "sites": [["Na", "2a", 0, 0, 0], ["Ag", "4i", 0.4781, 0, 0.7384], ["Al", "2c", 0, 0, 0.5], ["F", "4i", 0.2587, 0, 0.5057], ["F", "4i", 0.3123, 0, 0.0334], ["F", "8j", 0.0114, 0.1813, 0.6991]], "relaxed_in": "r²SCAN", "starting_structure": "a calculated one from the Alexandria database"}, "ground_state": {"method": "r²SCAN", "program": "dft", "energy_above_hull_meV_per_atom": 51, "band_gap_eV": 1.15, "magnetic_order": "antiferromagnetic"}, "run_times": {"this_property": ["HSE06 single point with band energies (24 atoms, 30 k-points, bands at 9 k-points, spin-polarised): 36 s on 16 vCPUs (AMD EPYC)."]}}